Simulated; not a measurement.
{"formula": "C9H14AgN5S3", "space_group": "P6_3/m", "property": "effective masses", "method": {"name": "r²SCAN+rVV10 without spin–orbit coupling or phonons, as the bare bands' conductivity masses, averaged over each edge's carriers at 300 K", "program": "The DFT code and BoltzTraP2 26.3.1", "known_error": "We have no test on bands as narrow as its holes', whose masses depend strongly on the functional, and whose real carriers often hop as small polarons, while in our tests the electrons' masses of 12 semiconductors were 8% off HSE06's."}, "notes": ["A carrier's mass is the harmonic mean over directions.", "The distance to the next band is the least at one k-point, among the states within 0.1 eV of the edge.", "Spin–orbit coupling splits a degenerate valence top, and can make the holes' density-of-states mass lighter.", "The remaining notes are on the crystal's structure and ground state.", "r²SCAN+rVV10 puts Cu's and Ag's filled d levels too high, so such a compound's gap is typically 0.6 to 1.1 eV too narrow, and can close."], "values": {"electron_mass_mₑ": 1.2, "electron_masses_by_direction_mₑ": {"in the ab plane": 0.86, "along c": 5.9}, "electron_density_of_states_mass_mₑ": 1.5, "effective_density_of_conduction_states_at_300_K_per_cm3": 4.7e+19, "conduction_bottom_at": "Γ", "distance_to_the_next_conduction_band_eV": 0.05, "hole_mass_mₑ": 6.1, "hole_masses_by_direction_mₑ": {"in the ab plane": 8.6, "along c": 3.9}, "hole_density_of_states_mass_mₑ": 7.6, "effective_density_of_valence_states_at_300_K_per_cm3": 5.2e+20, "valence_top_at": "Γ", "distance_to_the_next_valence_band_eV": 0.0}, "structure": {"cell": {"a": 10.066, "c": 7.117}, "sites": [["Ag", "2b", 0, 0, 0], ["C", "6h", 0.1767, 0.3563, 0.25], ["C", "12i", 0.1761, 0.6236, 0.6425], ["N", "4f", "1/3", "2/3", 0.5752], ["N", "6h", 0.1549, 0.4607, 0.25], ["H", "4f", "1/3", "2/3", 0.0699], ["H", "12i", 0.0984, 0.5102, 0.5866], ["H", "12i", 0.148, 0.7066, 0.5847], ["S", "6h", 0.0027, 0.7903, 0.25]], "relaxed_in": "r²SCAN+rVV10", "starting_structure": "a measured one from the Crystallography Open Database"}, "ground_state": {"method": "r²SCAN+rVV10", "program": "dft", "energy_above_hull_meV_per_atom": 196, "magnetic_order": "none"}, "notes_on_the_results": {"notes": ["Two bands meet at the valence top."]}, "run_times": {"this_property": ["r²SCAN+rVV10 single point with band energies, 5 runs (64 atoms, 36 k-points): from 15 s (bands at 16 k-points) to 64 s (bands at 320 k-points) on 16 vCPUs (AMD EPYC), summing to 3.4 min.", "BoltzTraP2, band interpolation and Boltzmann transport (64 atoms, 7 bands, 150 irreducible k-points): 3 s on 4 vCPUs (AMD EPYC).", "Together these used 54 vCPU-minutes."]}}